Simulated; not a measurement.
{"formula": "PbS", "space_group": "Fm-3m", "property": "point defect", "of": {"defect": "interstitial Ta"}, "method": {"name": "DD-RSH-CAM supercell at one k-point, with the atoms relaxed from where r²SCAN+rVV10 left them after a search in PBEsol, and corrected for its size, with r²SCAN+rVV10's changes of energy in a larger supercell of 128 atoms", "program": "VASP 6.6.1, with our DFT code for the band gap and the permittivities, and pydefect 0.10.1 for the correction", "known_error": "Only four levels of V to Ni in semiconductors were checked, which were 0.5 eV from measured ones on average and up to 1.2; those tests had no larger supercell, no relaxation in the hybrid and no 4d or 5d guest. This method failed a later check on impurities in Ge, which was that check's only host with a gap under 1 eV. It missed 3 of 7 measured levels, and we allowed at most a fifth. With each missed one put at a band edge, it was off by 30% of the gap on average, and a guess of mid-gap by 38%. That leaves out 23 more, which it hadn't settled or hadn't been run for."}, "notes": ["Each charge's spin was chosen at a k-point that splits degenerate levels, and in PBEsol unless another came close there, so a higher one may be the true one. Only its likeliest places were calculated, so a lower one may have been missed. Only the nearest neighbours are listed, so longer bonds may be left out.", "A shallow level's depth isn't the hybrid's own, since the model takes its mass and permittivity from the study in r²SCAN.", "Spin–orbit coupling is left out, though it is strong in the 5d shell of Ta, so any level or spin that involves that shell is less sure.", "The remaining notes are on the crystal's structure and ground state.", "The ground state's two gaps alone don't show whether spin–orbit coupling has inverted the bands.", "Without spin–orbit coupling, the gap in r²SCAN+rVV10 of a compound of Pb, Bi or Po can be far wider than the real one, as it is in PbTe and Bi₂Te₃.", "With spin–orbit coupling a gap in r²SCAN+rVV10 is usually too narrow, unless the bands are inverted, so it needn't be nearer the real one than the gap without."], "values": {"host_band_gap_eV": 0.57, "stable_charges": [5, 4, 3, 2, 1, 0], "further_charges_may_be_stable": true, "transition_levels": [{"charges": "+5/+4", "above_valence_band_eV": 0.54, "below_conduction_band_eV": 0.03, "kind": "shallow donor"}, {"charges": "+4/+3", "above_valence_band_eV": 0.55, "below_conduction_band_eV": 0.02, "kind": "shallow donor"}, {"charges": "+3/+2", "above_valence_band_eV": 0.57, "below_conduction_band_eV": 0.0, "kind": "shallow donor"}, {"charges": "+2/+1", "above_valence_band_eV": 0.57, "below_conduction_band_eV": 0.0, "kind": "shallow donor"}, {"charges": "+1/0", "above_valence_band_eV": 0.57, "below_conduction_band_eV": 0.0, "kind": "shallow donor"}]}, "structure": {"cell": {"a": 5.941}, "sites": [["Pb", "4a", 0, 0, 0], ["S", "4b", 0.5, 0.5, 0.5]], "relaxed_in": "r²SCAN+rVV10", "starting_structure": "a measured one from the Crystallography Open Database"}, "ground_state": {"method": "r²SCAN+rVV10", "program": "our DFT code", "energy_above_hull_meV_per_atom": 0, "magnetic_order": "none"}, "notes_on_the_results": {"notes": ["Charges from +5 to +1 were calculated, in a supercell of 54 atoms whose images lie 12.6 Å apart. There, at one mean-value k-point, away from Γ, VASP relaxed twelve defect structures with PBEsol, and then, with r²SCAN+rVV10, the best at each charge that the defect held. A relaxation stops, often at its first step in the second functional, once it is predicted to gain under 4 meV more in the first or 8 meV in the second, and that gain is counted. One that runs out of steps may have up to 50 meV left. The size correction (after Kumagai and Oba) uses a static permittivity of over 200.", "VASP then relaxed the perfect cell and five of the defect's structures in DD-RSH-CAM, on the same lattice but without dispersion forces. The perfect cell's atoms hardly moved. The valence-band top is the perfect cell's highest level, moved by r²SCAN's step from its k-point to the true top, and the gap of 0.6 eV is DD-RSH-CAM's by our DFT code. These values leave out spin–orbit coupling, which narrows the ground state's gap by 0.48 eV. DD-RSH-CAM's share of exact exchange falls from 100% at short range to 7% at long range, which is the inverse of the crystal's electronic permittivity, and is half way between at 0.4 Å.", "With r²SCAN+rVV10, VASP also relaxed the states that are stable or nearly so in a larger supercell, of 128 atoms whose images lie 16.8 Å apart, and corrected them likewise. That changed their energies by −0.10 eV at +5, 0.00 eV at +4, +0.20 eV at +3, +0.32 eV at +2 and +0.44 eV at +1. DD-RSH-CAM wasn't run in that cell, and its energies at those charges are given the same changes.", "As the Fermi level rises through the gap, the defect's charge goes from +5 to +4, then +3, then +2, then +1, then 0. (+5/+4) is shallow: no deeper state of its electron was found, and a hydrogen-like model with a calculated band mass of 0.19 free-electron masses binds it by roughly 0.025 eV. (+4/+3) is shallow: no deeper state of its electron was found, and a hydrogen-like model with a calculated band mass of 0.19 free-electron masses binds it by roughly 0.016 eV. (+3/+2) is shallow: no deeper state of its electron was found, and a hydrogen-like model with a calculated band mass of 0.19 free-electron masses binds it by under 0.01 eV. (+2/+1) is shallow: no deeper state of its electron was found, and a hydrogen-like model with a calculated band mass of 0.19 free-electron masses binds it by under 0.01 eV. (+1/0) is shallow: no supercell had that charge, and a hydrogen-like model with a calculated band mass of 0.19 free-electron masses binds it by under 0.01 eV. No negative state was found to be stable in the gap.", "Counting from the valence-band top, the study from r²SCAN+rVV10's energies, in HSE06's gap of 0.8 eV, has (+5/+4) shallow, about 0.025 eV from the conduction-band bottom by a hydrogen-like model; (+4/+3) shallow, about 0.016 eV from the conduction-band bottom by a hydrogen-like model; (+3/+2) shallow, under 0.01 eV from the conduction-band bottom by a hydrogen-like model; (+2/+1) shallow, under 0.01 eV from the conduction-band bottom by a hydrogen-like model; (+1/0) shallow, under 0.01 eV from the conduction-band bottom by a hydrogen-like model.", "At a charge of +5, it has 4 S at 2.30 Å.", "The defect's own relaxation in DD-RSH-CAM gained 0.02 eV at +5, 0.02 eV at +4, 0.03 eV at +3, 0.04 eV at +2 and 0.03 eV at +1.", "Where Ta has a partly filled d or f shell, its levels are less sure, since its starting structures and spins come from semilocal functionals, and a hybrid too can misplace such a shell. No run was made at a charge of 0, so a deeper state there isn't ruled out. No run was made at a negative charge, since the search stops where PBEsol shows no level of the defect's own for more electrons, so such a state isn't ruled out. At a charge of +5 the correction for the cell's size is 1.1 eV. It takes the charge as a point, and hasn't been tested here at so high a charge, so what rests on that state is less sure than usual.", "The functionals r²SCAN+rVV10, HSE06 and DD-RSH-CAM agree that this defect can turn positive (a donor level), and that it is stable at a charge of +5, +4, +3, +2, +1 and 0. A level counts here however deep it is, and needn't dope the crystal. Further charges may be stable in each. Of the levels that can be compared, (+4/+3) differs most: r²SCAN+rVV10, HSE06 and DD-RSH-CAM make it shallow by the same hydrogen-like model, and differ by 2% of the gap. These results aren't independent: each hybrid starts from r²SCAN+rVV10's structures and spins and tries no other charge, and r²SCAN+rVV10 takes HSE06's band edges.", "Across a series of dopants between the atoms in this crystal, r²SCAN+rVV10 and HSE06 mostly agree on the trend of the levels that both give as values. Among 5 dopants, 10 pairs of those levels have the same charges and lie at least 5% of the gap apart in some functional, and both put 9 of these pairs in the same order. That leaves out any level that one of them doesn't settle, on which they may agree less. DD-RSH-CAM has too few of those levels to be compared."]}, "run_times": {"this_property": ["Our DFT code, r²SCAN DFPT permittivity and Born charges with their ground state (2 atoms, 9×9×9 k-mesh, further k-points of its own for the field's response): 19 s on 4 vCPUs (Intel Xeon 6975P-C).", "Our DFT code, RPA@r²SCAN dielectric matrix at one q-point with its ground state (2 atoms, 2×2×2 k-mesh, 471 empty bands, 150 eV screening cutoff): 3 s on 4 vCPUs (AMD EPYC).", "Our DFT code, DD-RSH-CAM single point (2 atoms, 7×7×7 k-mesh): 9 s on 16 vCPUs (AMD EPYC).", "Our DFT code, DD-RSH-CAM's screened stand-in single point with band energies (2 atoms, 7×7×7 k-mesh, bands at 1 k-point): 12 s on 16 vCPUs (AMD EPYC).", "Our DFT code, r²SCAN single point, 2 runs (2 atoms): 3 s (6×6×6 k-mesh) and 3 s (9×9×9 k-mesh) on 4 vCPUs.", "Our DFT code, r²SCAN single point with band energies, 3 runs (2 atoms): from 2 s (432 k-points, bands at 12 k-points) to 4 s (7×7×7 k-mesh, bands at 4 k-points) on 4 vCPUs (AMD EPYC), summing to 10 s.", "Our DFT code, HSE06 single point with band energies (2 atoms, 7×7×7 k-mesh, bands at 1 k-point): 10 s on 16 vCPUs (AMD EPYC).", "Our DFT code, r²SCAN DFPT Γ-point phonons, permittivity and Born charges with their ground state (2 atoms, 9×9×9 k-mesh, further k-points of its own for the field's response): 24 s on 4 vCPUs (AMD EPYC).", "Our DFT code, r²SCAN DFPT Γ-point phonons with their ground state (2 atoms, 14×14×14 k-mesh): 8 s on 16 vCPUs (AMD EPYC).", "pydefect, finite-size charge corrections, 29 runs: 2 to 3 s each on 4 vCPUs, summing to 68 s.", "Its runs, timed or not, include those on the perfect crystal, and the semilocal search for the defect's structures."]}}